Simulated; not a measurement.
{"formula": "YAlS3", "space_group": "Ama2", "property": "effective masses", "method": {"name": "r²SCAN+rVV10 without spin–orbit coupling or phonons, as the bare bands' conductivity masses, averaged over each edge's carriers at 300 K", "program": "The DFT code and BoltzTraP2 26.3.1", "known_error": "In our tests against HSE06 with spin–orbit coupling, r²SCAN's mean masses were 8% off for the electrons of 12 semiconductors and 13% off for the holes of nine, which were mostly too light."}, "notes": ["The layers lie in the ac plane.", "A carrier's mass is the harmonic mean over directions.", "The distance to the next band is the least at one k-point, among the states within 0.1 eV of the edge.", "The remaining notes are on the crystal's structure and ground state.", "The gap in r²SCAN+rVV10 is typically 20 to 30% too narrow, by our tests."], "values": {"electron_mass_mₑ": 0.73, "electron_masses_by_direction_mₑ": {"along a": 0.31, "along c": 1.7, "along b": 3.7}, "electron_mass_within_layers_mₑ": 0.52, "electron_density_of_states_mass_mₑ": 1.2, "effective_density_of_conduction_states_at_300_K_per_cm3": 3.2e+19, "conduction_bottom_at": "Γ", "distance_to_the_next_conduction_band_eV": 0.0, "hole_mass_mₑ": 1.9, "hole_masses_by_direction_mₑ": {"along b": 0.9, "along a": 2.9, "along c": 6.0}, "hole_mass_within_layers_mₑ": 3.9, "hole_density_of_states_mass_mₑ": 3.9, "effective_density_of_valence_states_at_300_K_per_cm3": 1.9e+20, "valence_top_at": "Γ", "distance_to_the_next_valence_band_eV": 0.1}, "structure": {"cell": {"a": 3.864, "b": 20.73, "c": 6.327}, "sites": [["Y", "4b", 0.25, 0.17, 0], ["Al", "4b", 0.25, 0.3828, 0.0651], ["S", "4b", 0.25, 0.0735, 0.7008], ["S", "4b", 0.25, 0.2833, 0.2273], ["S", "4b", 0.25, 0.3883, 0.7163]], "relaxed_in": "r²SCAN+rVV10", "starting_structure": "a calculated one from the Alexandria database"}, "ground_state": {"method": "r²SCAN+rVV10", "program": "dft", "energy_above_hull_meV_per_atom": 65, "magnetic_order": "none"}, "run_times": {"this_property": ["r²SCAN+rVV10 single point with band energies, 2 runs (10 atoms, 36 k-points): 7 s (bands at 1 k-point) and 16 s (bands at 49 k-points) on 4 vCPUs (AMD EPYC).", "r²SCAN+rVV10 single point with band energies, 5 runs (10 atoms, 36 k-points): from 6 s (bands at 69 k-points) to 12 s (bands at 320 k-points) on 16 vCPUs (AMD EPYC), summing to 52 s.", "BoltzTraP2, band interpolation and Boltzmann transport (10 atoms, 6 bands, 497 irreducible k-points): 17 s on 4 vCPUs (AMD EPYC).", "Together these used 17 vCPU-minutes."]}}